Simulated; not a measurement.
{"formula": "Ca2ScPd5Zn2", "space_group": "P4/mbm", "property": "optical response and colour of a metal", "method": {"name": "r²SCAN", "program": "dft", "known_error": "In our tests on 21 metals, its reflectance near 633 nm missed the measured one by 4 percentage points in the median, but by 19 to 28 in copper, TiN and AuAl₂, and in an earlier test by 38 in VN."}, "notes": ["The spectrum is that of independent particles, without local fields or spin–orbit coupling. The free electrons' damping isn't calculated, but taken as 0.1 eV. The transitions between bands are smeared by 0.1 eV, and their lifetimes, which would smooth peaks and dips, are left out.", "A reflectance is a flat surface's at normal incidence, and the colour is that of its mirror reflection in daylight. They and ε are means over polarisations. The film is free-standing and has that mean ε, and the sunlight is AM1.5G. The sphere is far smaller than the wavelength, and a value for a range is a mean over photon energy.", "The lowest plasmon is taken as the first energy at which ε₁ rises through zero with an ε₂ under 2, or under 5 if that zero is sharp. The strongest peak of energy loss can lie far higher. Over 8 eV ε₁ often grazes zero, so the plasmon can be many eV wide, and another zero could have counted. Its energy hasn't been tested against measurement."], "values": {"unscreened_plasma_energy_of_free_electrons_eV": 3.96, "least_unscreened_plasma_energy_over_polarisations_eV": 3.32, "polarisation_of_plasmon_and_onset": "along c", "lowest_plasmon_eV": 9.17, "interband_onset_eV": null, "reflectance_percent": {"450 nm": 49, "550 nm": 55, "633 nm": 56, "650 nm": 59}, "permittivity_at_633_nm": {"ε1": -5.5, "ε2": 10}, "interband_ε2": {"0.5 eV": 82, "0.75 eV": 57, "1 eV": 41, "1.25 eV": 28, "1.5 eV": 16, "2 eV": 10, "3 eV": 6.6, "5 eV": 6.4}, "plasmonic_quality_−ε1/ε2_at_633_nm": 0.53, "colour_CIELAB": {"L*": 79, "a*": -3, "b*": 6, "C*": 6}, "sunlight_absorbed_by_an_opaque_piece_percent": 35, "daylight_through_a_10_nm_film_percent": 35, "width_of_hyperbolic_range_eV": 0.0, "absorption_of_a_small_sphere_in_water_um2_per_um3": {"400 to 700 nm": 29, "700 to 1350 nm": 4.5}, "mean_interband_ε2_from_800_to_2500_nm": 42}, "structure": {"cell": {"a": 9.928, "c": 3.648}, "sites": [["Ca", "4g", 0.1742, 0.6742, 0], ["Sc", "2a", 0, 0, 0], ["Pd", "2c", 0, 0.5, 0.5], ["Pd", "8j", 0.0669, 0.2051, 0.5], ["Zn", "4g", 0.3768, 0.8768, 0]], "relaxed_in": "r²SCAN", "starting_structure": "a calculated one from the Alexandria database"}, "ground_state": {"method": "r²SCAN", "program": "dft", "energy_above_hull_meV_per_atom": 64, "magnetic_order": "none"}, "notes_on_the_results": {"notes": ["The free electrons' plasma energy is 3.96 eV (3.3 across c and 5.0 along c). The plasmon is given for light polarised along c, where the crystal conducts best. That polarisation's ε₁ first rises through zero at 3.74 eV, but with an ε₂ of 5.8 that is too damped to count as a plasmon. The lowest zero that is sharp, or has little loss, is the plasmon at 9.17 eV.", "For light polarised along c, the ε₂ of the transitions between bands is already over 1 at 0.3 eV, the lowest energy that is looked at, so no onset is given. A clear window, in which it stays under 1 just above the plasmon, is looked for only where the plasmon lies under 5 eV.", "At 633 nm, by axis, ε is −6.7 + 11i across c and −3.0 + 9.8i along c. Depending on the polarisation, it reflects 60% across c and 49% along c, a contrast of 10 points by the unrounded values.", "The absorption of a small sphere of it in water has no strong, clear peak between 0.5 and 5 eV, but rises to 73 μm² per μm³ by 5 eV. The sphere's plasmon needs ε₁ near −3.5 and a small ε₂.", "From 3.18 eV to 3.74 eV, ε₁ is negative for one polarisation and positive for another, and that is the widest of several such stretches. But to count as hyperbolic it has to be larger in size than ε₂ in both, and no such range is 0.05 eV wide. Within that stretch it comes nearest at 3.44 eV, where ε is 0.77 + 7.4i across c and −1.4 + 5.3i along c."]}, "run_times": {"this_property": ["r²SCAN single point with independent-particle optics (20 atoms, 162 k-points, 335 bands, k·p interpolation between the k-points): 5.0 min on 4 vCPUs (Intel Xeon)."]}}